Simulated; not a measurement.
{"formula": "Zr2V3Ru", "space_group": "P6_3/mmc", "property": "electron–phonon coupling and superconductivity", "method": {"name": "An attempt at harmonic phonons and their coupling to the electrons by linear response in r²SCAN, without spin–orbit coupling, and then at the isotropic Eliashberg equations, with an assumed μ* of 0.13, the conventional value (arXiv:cond-mat/9604124), which we take at the phonons' root mean square energy", "program": "dft", "known_error": "In our tests on 39 superconductors it gave 0.3 to 5.5 times the measured transition temperature, and typically 1.3 times, on 20 its λ was typically 1.5 times the value inferred from experiment, and a few metals that hardly superconduct, or don't, got transitions of up to 12 K."}, "notes": ["In our test, V and two compounds of Ni got three to five times their measured transitions, and other crystals that are rich in V, Cr or Ni may too.", "The remaining notes are on the crystal's structure and ground state.", "A real form can lie above another if it is made at high pressure or temperature. DFT can also misrank two forms, as r²SCAN puts rutile above anatase, and hcp Co above bcc."], "caution": "Some of these results are doubtful; see the notes after them.", "values": {"electron_phonon_coupling_lambda": null, "superconducting_temperature_K": null}, "structure": {"cell": {"a": 5.286, "c": 8.177}, "sites": [["Zr", "4f", "1/3", "2/3", 0.0597], ["V", "6h", 0.8314, 0.6628, 0.25], ["Ru", "2a", 0, 0, 0]], "relaxed_in": "r²SCAN", "starting_structure": "a calculated one from the Materials Project"}, "ground_state": {"method": "r²SCAN", "program": "dft", "energy_above_hull_meV_per_atom": 11, "magnetic_order": "antiferromagnetic", "kind_of_order_is_decided_in_this_method": false}, "notes_on_the_results": {"notes": ["No value is given. The ground state has moments, which a run in PBEsol didn't keep, and this calculation is of the crystal without them.", "The run's numbers follow all the same. They may be far off.", "The DFT code relaxed the crystal again in r²SCAN, where its volume is 0.1% smaller. Linear response gave its harmonic phonons and their coupling to the electrons, on a mesh that stands for a supercell 16 Å wide. The electrons' smearing of 0.4 eV, with which the phonons were calculated, can hide a weak charge-density wave. For the sums over the Fermi surface, the phonons and their coupling were interpolated onto a much denser mesh.", "Coupling: λ = 0.39, with 0.73 states per eV per atom at r²SCAN's Fermi level. The phonons that couple have a logarithmic mean of 20.5 meV and a root mean square of 23.5 meV, so λ⟨ω²⟩ = 213 meV². That product goes inversely as the mass of the atoms that move, so it weighs light atoms most, and compares the strength of scattering only between crystals of like masses. The highest phonon is 40.1 meV.", "Phonons under 22.9 meV give half of λ. By wavevector, the 42% of the zone that couples most strongly gives half. The three lowest of the 36 branches give 14%. By the atoms that move, Zr gives 0.13, V gives 0.20 and Ru gives 0.06.", "Transition: the isotropic Eliashberg equations give 0.28 K with an assumed repulsion of μ* = 0.13 at the phonons' root mean square energy, 0.72 K with 0.10 and none down to 0.1 K with 0.16. McMillan's formula gives 0.33 K, and Allen and Dynes's 0.33 K.", "The anisotropic equations, which let the gap vary over the Fermi surface as it can in a clean crystal, and follow the density of states away from the Fermi level, give 0.30 K. At a quarter of that temperature, the middle 90% of the states at the Fermi level have gaps of 0.033 to 0.058 meV, a spread of 58% of their mean. With a transition under 1 K, that spread is unsure, and isn't among the values.", "The coupling makes the electrons 1 + λ = 1.39 times as heavy, and with that their heat capacity over the temperature is γ = 14.30 mJ/(mol K²) per formula unit. The bands alone give a plasma energy of E = 2.9 eV and a Fermi speed of v = 0.27 × 10⁶ m/s, in the mean over directions. Without defects, the London penetration depth is then ħc√(1 + λ)/E = 79 nm. Mitrović's fit gives a superconducting gap of Δ = 0.0423 meV for the isotropic transition, and so a coherence length of ħv/(πΔ(1 + λ)) = 974 nm.", "With an eighth of the points on the mesh for the Fermi surface, λ comes out within 1%, and the transition within 0.1 K. The full mesh's density of states is within 3% of the converged one. The phonons' own mesh wasn't refined. At q = (0.5, 0, 0) and q = (0.5, 0, 0.5) in the reciprocal axes of the cell that is given, where a distortion would double the primitive cell, the phonons are merely interpolated, so an instability there could be missed.", "The remaining notes are on the crystal's structure and ground state.", "The crystal lies 11 meV per atom above another structure of this formula, one built by analogy with a form of Zr₂V₃Fe, in space group R-3m.", "The magnetic order is undecided, since the lowest states are too close to rank with confidence. DFT often gives a metal weak moments that the real one lacks, so this one's may not be real."]}, "run_times": {"this_property": ["r²SCAN single point, 2 runs (12 atoms): 13 s (75 k-points) and 32 s (600 k-points) on 4 vCPUs (Intel Xeon).", "r²SCAN relaxation (12 atoms, 245 k-points, 4 steps): 12 s on 16 vCPUs (Intel Xeon).", "r²SCAN DFPT electron–phonon coupling with its ground state, Boltzmann resistivity and Eliashberg equations (12 atoms, 144 k-points, 18-point q-mesh, 3,888-point fine k- and q-mesh): 18 min on 60 vCPUs (Intel Xeon).", "Together these used 18 vCPU-hours."]}}